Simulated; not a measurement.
{"reaction": "FeCpEt(CO)2 → FeCp(CO)2 + Et", "what": "Loss of Et from dicarbonyl(cyclopentadienyl)(ethyl)iron as a radical, in the gas", "ligands": {"Cp": "cyclopentadienyl", "Et": "ethyl", "CO": "carbonyl"}, "about": "Each species is calculated as one uncharged molecule in vacuum, in its lowest form found, whatever its form in a real solid, liquid or vapour. Molecules are chosen to fill series, and some have never been made.", "series": ["Loss of X from FeCp(CO)2X as a radical, in the gas"], "method": {"program": "The DFT code, in Gaussian basis sets, with all electrons and scalar relativity (X2C).", "structures": "Shapes, conformers and spins were searched with the learned potential OrbMol-v2. The lowest few of each spin were then relaxed in PBE0-D3(BJ), which also gave the harmonic vibrations. That used x2c-TZVPPall on C and H, and the energies' basis on other atoms.", "energies": "Single points on those structures, each with a search for lower electronic states, in x2c-TZVPPall (quadruple zeta from K on) with added diffuse functions, and with no counterpoise correction. Open shells are unrestricted, and so is a singlet where that lowers it. Each species has the spin that is lowest in ωB97M-V, which is the main method. ωB97M(2) is a double hybrid. Its second-order term can fail badly for a partly filled d shell, above all in the first row.", "CCSD(T)": "On restricted Hartree–Fock orbitals, in x2c-TZVPPall, plus MP2's change on going to x2c-QZVPPall with added diffuse functions. Hf to Hg instead have cc-pwCVTZ-PP and cc-pwCVQZ-PP, with core potentials. The valence is correlated, with any shells just under it, and the rest is frozen. It isn't extrapolated to a complete basis.", "thermal_terms": "An ideal gas at 1 bar, of rigid rotors with PBE0-D3(BJ)'s unscaled harmonic vibrations. The entropy of modes under about 100 cm⁻¹ is damped by Grimme's formula. Only one conformer counts, so entropies and free energies of floppy molecules are rough. All the methods share these terms, and the spin–orbit shift.", "charges_and_bond_orders": "Intrinsic charges and spin populations come from the DFT code's own form of intrinsic atomic orbitals, and bond orders are Wiberg–Mayer indices in similar orbitals.", "spin_orbit_coupling": "Only degenerate radicals' first-order lowering is counted, from their PBE0 orbitals, or for a free atom from the DFT code's built-in PBE atom."}, "check_against_measurements": "On 30 measured transition metals' bond enthalpies (nearly all to F, Cl or methyl, and none of them to Zr or Hf), ωB97M-V is off by a mean of 18 kJ/mol (4.8%), and passes the marks that were set beforehand. Its changes between like molecules are 23% off, and 47 of the 49 clear ones have the right sign. The other methods' mean errors are PBE0-D3(BJ) 3.7%, r²SCAN-D4 6.2%, ωB97M(2) 5.3%, CCSD(T) 3.8% on 25. CCSD(T)'s leaves out 1 case with a free Cu atom or opposed spins, withheld by a rule made after this check showed that such values can be far off.", "check_of_the_search": "Of 139 random reactions that were searched again, with 2.5 times the effort and other random starts, 0 of 263 species and 2 of 32 saddles came out over 4 kJ/mol lower. The largest fall in a barrier was 41 kJ/mol (13%). The reaction enthalpies moved by a mean of 0.1 kJ/mol (0.04%). That leaves out 1 whose repeat hadn't ended.", "doubts": ["Some of these results are doubtful; see the notes after them."], "products_less_reactants": {"enthalpy_at_298_K_kJ_per_mol": {"ωB97M-V": 166.9, "PBE0-D3(BJ)": 152.9, "r²SCAN-D4": 161.3, "ωB97M(2)": 238.5, "CCSD(T)": 201.6}, "agreement": "The 5 values agree on its sign. They span 86 kJ/mol, or 51% of ωB97M-V's.", "its_parts_kJ_per_mol": {"ωB97M-V electronic energy": 182.1, "spin–orbit shift": 0.0, "PBE0-D3(BJ) zero-point energy": -20.2, "heating to 298 K": 5.0}, "PBE0-D3(BJ)_entropy_at_298_K_J_per_mol_K": 205, "ωB97M-V_Gibbs_energy_at_1_bar_kJ_per_mol": {"298 K": 106, "500 K": 64, "700 K": 23}, "D3(BJ)_dispersion's_part_of_PBE0's_value_kJ_per_mol": 19.2}, "the_broken_bond_in_PBE0-D3(BJ)": {"ligand": "Et", "distances_Å": {"Fe–C": 2.043}, "bond_order": 0.65, "relaxed_force_constant_N_per_m": 171, "ligand's_intrinsic_charge_e": -0.24, "ligand's_Bader_charge_e": -0.22, "electronic_energy_to_part_the_unrelaxed_fragments_kJ_per_mol": 212, "their_relaxation_afterwards_kJ_per_mol": {"the rest": -7, "the ligand": -36}}, "ceilings_on_the_rate": {"method": "A rough ceiling, as no path was searched: the equilibrium constant, times the rate at which the two products would rejoin if every collision of hard spheres 5 Å across did so, and at most kT/h. A barrier to rejoining, a change of spin or the need to line up makes the real rate lower, perhaps by powers of ten. It's the forward rate alone, in the high-pressure limit, so a small molecule at a reactor's pressure can be far slower, and a surface far faster. The rates aren't checked against measurements, and an error of 10 kJ/mol changes one 8-fold at 300 °C. The methods share their entropies, whose error can be tenfold too, and isn't in the spread.", "200 °C": {"log10_of_the_rate_per_s": {"ωB97M-V": 2.2, "PBE0-D3(BJ)": 3.7, "r²SCAN-D4": 2.8, "ωB97M(2)": -5.7, "CCSD(T)": -1.6}, "spread_across_methods_in_powers_of_ten": 9.5, "in_ωB97M-V": {"set_by": "the products' parting", "ΔH_kJ_per_mol": 167, "log10_of_the_prefactor_of_exp(−ΔH/RT)_per_s": 20.6}}, "300 °C": {"log10_of_the_rate_per_s": {"ωB97M-V": 5.4, "PBE0-D3(BJ)": 6.6, "r²SCAN-D4": 5.9, "ωB97M(2)": -1.2, "CCSD(T)": 2.2}, "spread_across_methods_in_powers_of_ten": 7.8, "in_ωB97M-V": {"set_by": "the products' parting", "ΔH_kJ_per_mol": 166, "log10_of_the_prefactor_of_exp(−ΔH/RT)_per_s": 20.5}}, "400 °C": {"log10_of_the_rate_per_s": {"ωB97M-V": 7.6, "PBE0-D3(BJ)": 8.7, "r²SCAN-D4": 8.0, "ωB97M(2)": 2.0, "CCSD(T)": 4.9}, "spread_across_methods_in_powers_of_ten": 6.6, "in_ωB97M-V": {"set_by": "the products' parting", "ΔH_kJ_per_mol": 166, "log10_of_the_prefactor_of_exp(−ΔH/RT)_per_s": 20.4}}}, "species": [{"species": "FeCpEt(CO)2", "name": "dicarbonyl(cyclopentadienyl)(ethyl)iron", "formula": "C9H10FeO2", "spin": "singlet", "spins_tried": ["singlet", "triplet", "quintet"], "starts_relaxed": {"by the learned potential": 46, "by DFT, until clearly higher": 6}, "in_PBE0-D3(BJ)": {"bonds_to_the_centre": [{"ligand": "Cp", "count": 1, "binds": "by 5 of its 5 possible donor atoms", "distances_Å": {"Fe–C": [2.093, 2.093, 2.096, 2.097, 2.101]}, "sum_of_those_bonds'_orders": 1.22, "ligand's_intrinsic_charge_e": -0.3}, {"ligand": "Et", "count": 1, "distances_Å": {"Fe–C": 2.043}, "bond_order": 0.65, "relaxed_force_constant_N_per_m": 171, "ligand's_intrinsic_charge_e": -0.24}, {"ligand": "CO", "count": 2, "distances_Å": {"Fe–C": 1.738}, "bond_order": 0.96, "relaxed_force_constant_N_per_m": 342, "ligand's_intrinsic_charge_e": -0.08}], "angles_degrees": {"C–Fe–C": [86, 94], "C–Fe–Cp": [122, 127, 128]}, "centre's_charge_e": {"intrinsic": 0.7, "Bader": 0.81}, "dipole_moment_D": 2.69, "highest_filled_level_eV": -6.78, "orbital_gap_eV": 6.21, "zero_point_energy_kJ_per_mol": 444.1, "entropy_at_298_K_J_per_mol_K": 452, "strongest_harmonic_infrared_bands_[cm⁻¹,km/mol]": [[614, 64], [627, 85], [675, 63], [2078, 889], [2120, 784]], "atoms_Å": "Fe 0.000 0.000 0.000; C 0.538 0.770 1.870; C 0.683 1.777 0.889; C 1.615 1.336 -0.072; C 2.070 0.041 0.324; C 1.409 -0.304 1.517; H -0.111 0.807 2.730; H 0.134 2.704 0.852; H 1.928 1.878 -0.950; H 2.779 -0.573 -0.209; H 1.521 -1.230 2.058; C -2.580 1.407 0.670; C -1.705 1.008 -0.504; H -3.458 1.970 0.333; H -2.053 2.040 1.389; H -2.949 0.538 1.219; H -1.368 1.894 -1.049; H -2.302 0.426 -1.209; C 0.057 -0.499 -1.664; O 0.093 -0.806 -2.764; C -1.057 -1.295 0.470; O -1.765 -2.134 0.786"}}, {"species": "FeCp(CO)2", "name": "dicarbonyl(cyclopentadienyl)iron", "formula": "C7H5FeO2", "spin": "doublet", "⟨S²⟩_in_ωB97M-V": 0.769, "spins_tried": ["doublet", "quartet"], "starts_relaxed": {"by the learned potential": 30, "by DFT, until clearly higher": 2}, "in_PBE0-D3(BJ)": {"bonds_to_the_centre": [{"ligand": "Cp", "count": 1, "binds": "by 5 of its 5 possible donor atoms", "distances_Å": {"Fe–C": [2.106, 2.115, 2.122, 2.132, 2.145]}, "sum_of_those_bonds'_orders": 1.06, "ligand's_intrinsic_charge_e": -0.42}, {"ligand": "CO", "count": 2, "distances_Å": {"Fe–C": 1.753}, "bond_order": 1.02, "relaxed_force_constant_N_per_m": 332, "ligand's_intrinsic_charge_e": -0.14}], "angles_degrees": {"C–Fe–C": [93], "C–Fe–Cp": [130]}, "centre's_charge_e": {"intrinsic": 0.71, "Bader": 0.79}, "centre's_intrinsic_spin_population": 1.11, "dipole_moment_D": 2.63, "highest_filled_level_eV": -6.19, "orbital_gap_eV": 4.37, "zero_point_energy_kJ_per_mol": 268.1, "entropy_at_298_K_J_per_mol_K": 401, "strongest_harmonic_infrared_bands_[cm⁻¹,km/mol]": [[589, 55], [667, 54], [831, 58], [2061, 1104], [2118, 964]], "atoms_Å": "Fe 0.000 0.000 0.000; C 1.154 -0.134 1.803; C -0.190 -0.562 2.030; C -0.439 -1.693 1.219; C 0.713 -1.932 0.438; C 1.704 -0.967 0.814; H 1.643 0.698 2.284; H -0.884 -0.119 2.727; H -1.370 -2.235 1.161; H 0.843 -2.721 -0.285; H 2.698 -0.895 0.401; C 0.605 0.276 -1.622; O 1.049 0.466 -2.659; C -0.745 1.585 0.101; O -1.196 2.633 0.193"}}, {"species": "Et", "name": "ethyl radical", "formula": "C2H5", "smiles": "[CH2]C", "spin": "doublet", "⟨S²⟩_in_ωB97M-V": 0.753}], "notes_on_the_results": {"doubts": ["ωB97M-V's reaction energy is 35 kJ/mol below CCSD(T)'s 217 (both electronic), so the main value is unsure.", "The reaction energy by ωB97M(2) lies 72 kJ/mol outside the range of ωB97M-V, PBE0-D3(BJ) and r²SCAN-D4. Either side may be wrong, as where one determinant describes a species badly.", "CCSD(T) is unsure for FeCpEt(CO)2, whose T1 diagnostic is 0.049.", "CCSD(T) is unsure for FeCp(CO)2, whose T1 diagnostic is 0.043."]}, "run_times": ["search over shapes, conformers and spins, with the learned potential OrbMol-v2, 3 runs (7 to 22 atoms): 14 to 301 s each on 4 vCPUs (AMD EPYC, Intel Xeon).", "PBE0-D3(BJ) relaxations and vibrations, in the DFT code, 2 runs (15 to 22 atoms): 569 to 1,617 s each on 8 vCPUs (AMD EPYC).", "single points in four functionals, with PBE0's charges and bond orders, in the DFT code, 2 runs (15 to 22 atoms): 340 to 593 s each on 8 vCPUs (AMD EPYC).", "PBE0-D3(BJ) relaxations and vibrations, in the DFT code (7 atoms): 20 s on 4 vCPUs (AMD EPYC).", "single points in four functionals, with PBE0's charges and bond orders, in the DFT code (7 atoms): 19 s on 4 vCPUs (AMD EPYC).", "CCSD(T) in a triple-zeta basis, and MP2 in a quadruple-zeta one, in the DFT code, 2 runs (15 to 22 atoms): 41 to 68 s each on one H200.", "CCSD(T) in a triple-zeta basis, and MP2 in a quadruple-zeta one, in the DFT code (7 atoms): 9 s on 4 vCPUs (AMD EPYC).", "PBE0-D3(BJ) single points of the two unrelaxed fragments, in the DFT code (15 atoms): 18 s on 8 vCPUs (AMD EPYC)."]}